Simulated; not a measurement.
{"formula": "Sr7Zr(BO3)6", "space_group": "R-3", "property": "point defect", "of": {"defect": "O vacancy", "site": ["O", "18f", 0.0093, 0.7441, 0.7973]}, "method": {"name": "DD-RSH-CAM supercell at one k-point, with the atoms held where r²SCAN left them after a search in PBEsol, and corrected for its size", "program": "VASP 6.6.1, with our DFT code for the band gap and the permittivities, and pydefect 0.10.1 for the correction", "known_error": "Seven anion vacancies' levels were 0.2 eV from measured ones on average."}, "notes": ["The remaining notes are on the crystal's structure and ground state.", "The gap in r²SCAN is typically 20 to 30% too narrow, by our tests."], "caution": "Some of these results are doubtful; see the notes after them.", "values": {"host_band_gap_eV": 8.07, "stable_charges": [2, 1, 0, -1], "transition_levels": [{"charges": "+2/+1", "above_valence_band_eV": 4.61, "below_conduction_band_eV": 3.47}, {"charges": "+1/0", "above_valence_band_eV": 4.95, "below_conduction_band_eV": 3.12}, {"charges": "0/-1", "above_valence_band_eV": 6.94, "below_conduction_band_eV": 1.13}]}, "structure": {"cell": {"a": 12.511, "c": 9.448}, "sites": [["Sr", "3a", 0, 0, 0], ["Sr", "18f", 0.0415, 0.4618, 0.3177], ["Zr", "3b", 0, 0, 0.5], ["B", "18f", 0.055, 0.1997, 0.2426], ["O", "18f", 0.0093, 0.7441, 0.7973], ["O", "18f", 0.0423, 0.1575, 0.3837], ["O", "18f", 0.0501, 0.8678, 0.1564]], "relaxed_in": "r²SCAN", "starting_structure": "a calculated one from the Materials Cloud three-dimensional crystals database, as copied in the data set Massive Atomic Diversity"}, "ground_state": {"method": "r²SCAN", "program": "our DFT code", "energy_above_hull_meV_per_atom": 0, "magnetic_order": "none"}, "notes_on_the_results": {"notes": ["Charges from +2 to −2 were calculated, in a supercell of 64 atoms whose images lie 9.6 Å apart. There, at one mean-value k-point, away from Γ, VASP relaxed eleven defect structures with PBEsol, and then, with r²SCAN, the best at each charge that the defect held. A relaxation stops, often at its first step in the second functional, once it is predicted to gain under 4 meV more in the first or 8 meV in the second, and that gain is counted. One that runs out of steps may have up to 50 meV left. The size correction (after Kumagai and Oba) uses a static permittivity of 10.5 to 11.0 by axis. Of three sites it is on the one that is lowest at a charge of +2, by 0.04 and 0.42 eV in PBEsol. Its other charges were started only there, and on another site its levels may differ.", "VASP then ran DD-RSH-CAM on five of the defect's structures and on the perfect cell, with the atoms held. Those are the states that were stable in r²SCAN or might become so, and the hybrid hasn't tested any other charge. The valence-band top is the perfect cell's highest level, moved by r²SCAN's step from its k-point to the true top, and the gap of 8.1 eV is DD-RSH-CAM's by our DFT code. DD-RSH-CAM's share of exact exchange falls from 100% at short range to 33% at long range, which is the inverse of the crystal's electronic permittivity, and is half way between at 0.3 Å. Where a band edge is made of d levels whose shell isn't full, DD-RSH-CAM's gap can be far too wide: by 1 to 3 eV in the monoxides from MnO to NiO (Liu et al., 2020, J. Phys.: Condens. Matter 32, 015502). In our tests it is 0.7 eV too wide in TiO₂, whose shell is empty, and in LiCoO₂, whose cobalt has no moment, it is 6.5 eV where HSE06 gives 4.2.", "As the Fermi level rises through the gap, the defect's charge goes from +2 to +1, then 0, then −1. (+2/+1) lies 4.61 eV above the valence-band top and 3.47 eV below the conduction-band bottom. (+1/0) lies 4.95 eV above the valence-band top and 3.12 eV below the conduction-band bottom. (0/−1) lies 6.94 eV above the valence-band top and 1.13 eV below the conduction-band bottom.", "Counting from the valence-band top, the study from r²SCAN's energies, in HSE06's gap of 5.9 eV, has (+2/+1) at 3.08 eV; (+1/0) at 3.46 eV; (0/−1) at 5.36 eV. That puts (+2/+1) 2.78 eV, (+1/0) 2.40 eV and (0/−1) 0.50 eV below HSE06's conduction-band bottom.", "At a charge of +2, its nearest B (at first 1.36 Å away) moves about 0.4 Å outwards. At a charge of +1, with one unpaired electron and 70% of the atoms' spin on one B and one O, its nearest B (at first 1.36 Å away) moves about 0.05 Å outwards. At a charge of 0, its nearest B (at first 1.36 Å away) moves about 0.15 Å inwards. At a charge of −1, with one unpaired electron and 95% of the atoms' spin on one Zr, its nearest B (at first 1.36 Å away) moves about 0.15 Å inwards.", "At a charge of −1, DD-RSH-CAM leaves a force of 1.0 eV/Å, net of any in the perfect cell, on an atom, so that state might gain up to some tenths of an eV by relaxing.", "In the study in r²SCAN, the last electron at a charge of −1 is bound hardly more deeply, if at all, than one that traps itself in the perfect crystal, which gains 1.13 eV with its self-interaction avoided. So it may belong or pass to the host, and that charge may not be stable."]}, "run_times": {"this_property": ["Our DFT code, r²SCAN DFPT permittivity and Born charges with their ground state (32 atoms, 3×3×3 k-mesh, further k-points of its own for the field's response): 18 s on 16 vCPUs (AMD EPYC).", "Our DFT code, RPA@r²SCAN dielectric matrix at one q-point with its ground state (32 atoms, 1 k-point, 1,781 empty bands, 150 eV screening cutoff): 39 s on 16 vCPUs (AMD EPYC).", "Our DFT code, DD-RSH-CAM single point (32 atoms, 3×3×3 k-mesh): 1.7 min on 16 vCPUs (AMD EPYC).", "Our DFT code, DD-RSH-CAM's screened stand-in single point with band energies (32 atoms, 3×3×3 k-mesh, bands at 1 k-point): 1.8 min on 16 vCPUs (AMD EPYC).", "Our DFT code, r²SCAN single point (32 atoms, 3×3×3 k-mesh): 14 s on 4 vCPUs (AMD EPYC).", "Our DFT code, HSE06 single point with band energies (32 atoms, 3×3×3 k-mesh, bands at 1 k-point): 97 s on 16 vCPUs (AMD EPYC).", "Our DFT code, r²SCAN single point with band energies (32 atoms, 54 k-points, bands at 4 k-points): 9 s on 16 vCPUs (AMD EPYC).", "Our DFT code, r²SCAN DFPT Γ-point phonons, permittivity and Born charges with their ground state (32 atoms, 3×3×3 k-mesh, further k-points of its own for the field's response): 60 s on 16 vCPUs (AMD EPYC).", "pydefect, finite-size charge corrections, 18 runs: 2 to 3 s each on 4 vCPUs (AMD EPYC), summing to 41 s.", "Its runs, timed or not, include those on the perfect crystal, and the semilocal search for the defect's structures."]}}